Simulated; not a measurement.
{"formula": "SrZn2O3", "space_group": "Immm", "property": "point defect", "of": {"defect": "Pr on Sr's site"}, "method": {"name": "HSE06 supercell at one k-point, with the atoms held where r²SCAN left them after a search in PBEsol, and corrected for its size, with the 4f electrons of Pr held in the core, as many as Pr³⁺ has", "program": "VASP 6.6.1, with our DFT code for the band gap and the permittivities, and pydefect 0.10.1 for the correction", "known_error": "This sort of defect wasn't checked systematically, but donors' levels deeper than 0.1 eV were 0.3 eV from measured ones on average, and anion vacancies' 0.5 eV; any level at which the 4f shell of Pr gains or loses an electron is missing, and so is any charge that needs one."}, "notes": ["Charges from +1 to −1 were calculated, in a supercell of 54 atoms whose images lie 9.6 Å apart. There, at one mean-value k-point, away from Γ, VASP relaxed ten defect structures with PBEsol, and then, with r²SCAN, the best at each charge that the defect held. A relaxation stops, often at its first step in the second functional, once it is predicted to gain under 4 meV more in the first or 8 meV in the second, and that gain is counted. One that runs out of steps may have up to 50 meV left. The size correction (after Kumagai and Oba) uses a static permittivity of 13 to 31 by axis.", "Only the nearest neighbours are listed, so longer bonds may be left out.", "The remaining notes are on the crystal's structure and ground state.", "The gap of an oxide of Zn, Cd, In or tetravalent Sn in r²SCAN is often half the real one."], "caution": "Some of these results are doubtful; see the notes after them.", "structure": {"cell": {"a": 3.322, "b": 4.261, "c": 10.433}, "sites": [["Sr", "2a", 0, 0, 0], ["Zn", "4i", 0, 0, 0.3119], ["O", "2c", 0.5, 0.5, 0], ["O", "4j", 0.5, 0, 0.1986]], "relaxed_in": "r²SCAN", "starting_structure": "a calculated one from the Open Quantum Materials Database"}, "values": {"host_band_gap_eV": 2.98, "stable_charges": [1, 0], "transition_levels": [{"charges": "+1/0", "above_valence_band_eV": 2.97, "below_conduction_band_eV": 0.01, "kind": "shallow donor"}]}, "ground_state": {"method": "r²SCAN", "program": "our DFT code", "energy_above_hull_meV_per_atom": 33, "magnetic_order": "none"}, "notes_on_the_results": {"notes": ["VASP then ran HSE06 on two of the defect's structures and on the perfect cell, with the atoms held. Those are the states that were stable in r²SCAN or might become so, and the hybrid hasn't tested any other charge. The valence-band top is the perfect cell's highest level, moved by r²SCAN's step from its k-point to the true top, and the gap of 3.0 eV is HSE06's by our DFT code.", "As the Fermi level rises through the gap, the defect's charge goes from +1 to 0. (+1/0) is shallow: no deeper state of its electron was found, and a hydrogen-like model with a calculated band mass of 0.31 free-electron masses binds it by roughly 0.01 eV. No negative state was found to be stable in the gap.", "Counting from the valence-band top, the study from r²SCAN's energies, in the same gap, has (+1/0) shallow, about 0.01 eV from the conduction-band bottom by a hydrogen-like model.", "At a charge of +1, it has 8 O at 2.55 to 2.60 Å, where Sr had 8 O at 2.66 to 2.70 Å.", "In HSE06 some of the charge is in a band at a charge of 0, so that state is left out.", "The 4f electrons of Pr are held in the core, so any band edge, level or trapping that they would bring is left out. At a charge of −1 the extra electrons spread widely from each of the search's usual starting structures that settled in PBEsol, whose conduction band lies too low. So four distorted starting structures were relaxed again at a k-point where that band lies 0.81 eV higher. None gave a settled structure with those electrons localised in the gap. A DX centre isn't ruled out.", "These further numbers aren't settled. A state at a charge of 0 isn't counted, since some of the charge is in a band. If it is counted, then by HSE06's own states, at +1 and 0, (+1/0) lies 0.49 eV inside the conduction band. The energy of so spread an electron depends on the cell. At its one k-point, the perfect crystal's lowest empty level lies 0.86 eV above the conduction-band bottom, and the electron gains up to 0.20 eV by exchange with itself.", "A shallow level's depth isn't the hybrid's own, since the model takes its mass and permittivity from the study in r²SCAN. HSE06 often makes so wide a gap too narrow, by a few tenths of an eV or, in the widest, by over 2 eV, so levels may lie further from one edge or both than is given, and one just inside the true gap may be missed."]}, "run_times": {"this_property": ["Our DFT code, r²SCAN single point (6 atoms, 144 k-points): 5 s on 4 vCPUs (AMD EPYC).", "Our DFT code, HSE06 single point with band energies (6 atoms, 144 k-points, bands at 1 k-point): 15 s on 16 vCPUs (AMD EPYC).", "Our DFT code, r²SCAN single point with band energies (6 atoms, 243 k-points, bands at 4 k-points): 7 s on 4 vCPUs (AMD EPYC).", "Our DFT code, r²SCAN DFPT Γ-point phonons, permittivity and Born charges with their ground state (6 atoms, 200 k-points, further k-points of its own for the field's response): 13 s on 16 vCPUs (AMD EPYC).", "pydefect, finite-size charge corrections, 10 runs: 2 to 3 s each on 4 vCPUs, summing to 26 s.", "Its runs, timed or not, include those on the perfect crystal, and the semilocal search for the defect's structures."]}}